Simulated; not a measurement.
{"formula": "ZnGa2SiAs4", "space_group": "I-42m", "property": "Seebeck coefficient against doping and temperature", "of": {"carriers": "electrons"}, "method": {"name": "Boltzmann equation at a constant relaxation time, on HSE06's bands with spin–orbit coupling, as our own script fitted them to its levels and r²SCAN's", "program": "The DFT code and BoltzTraP2 26.3.1"}, "notes": ["BoltzTraP2 interpolated the bands from 283 k-points that symmetry leaves distinct, and misses further points near the edges by about 1 meV.", "Each mass is that of one parabolic band with as many electrons and the same conductivity or Seebeck coefficient.", "The values without an axis are for grains of all orientations side by side.", "While one sign of carrier conducts, the coefficient depends on how the relaxation time changes with energy, and not on its length. The second set of values has scattering in proportion to the density of states, which in doped crystals missed measurements by more, nearly always falling short, and sometimes had the wrong sign.", "Doping only moves the Fermi level in the static crystal's bands, which is crude at 10²¹ per cm³. Phonon drag and polarons are left out, and whether the crystal can be so doped or so heated isn't calculated.", "The remaining notes are on the crystal's structure and ground state.", "The gap in r²SCAN is typically 20 to 30% too narrow, by our tests."], "caution": "Some of these results are doubtful; see the notes after them.", "structure": {"cell": {"a": 5.637, "c": 11.126}, "sites": [["Zn", "2a", 0, 0, 0], ["Ga", "4d", 0, 0.5, 0.25], ["Si", "2b", 0, 0, 0.5], ["As", "8i", 0.2435, 0.2435, 0.3781]], "relaxed_in": "r²SCAN", "starting_structure": "a calculated one from the Alexandria database"}, "values": {"net_doping_per_cm3": [1e+18, 1e+19, 1e+20, 1e+21], "seebeck_coefficient_microvolt_per_K": {"300 K": [-349, -167, -70, -43], "600 K": [-470, -281, -150, -82], "900 K": [-574, -381, -221, -114]}, "seebeck_coefficient_with_scattering_by_density_of_states_microvolt_per_K": {"300 K": [-291, -113, -4, -16], "600 K": [-381, -189, -36, -24], "900 K": [-448, -253, -83, -29]}, "seebeck_coefficient_by_axis_microvolt_per_K": {"a": {"300 K": [-353, -171, -72, -43], "600 K": [-475, -285, -149, -80], "900 K": [-575, -382, -219, -113]}, "c": {"300 K": [-342, -158, -65, -45], "600 K": [-460, -272, -152, -84], "900 K": [-573, -380, -227, -116]}}, "conductivity_over_relaxation_time_1e18_per_ohm_m_s": {"300 K": [0.18, 1.7, 13, 91], "600 K": [0.15, 1.5, 12, 89], "900 K": [0.13, 1.2, 11, 86]}, "conductivity_over_relaxation_time_by_axis_1e18_per_ohm_m_s": {"a": {"300 K": [0.18, 1.8, 15, 94], "600 K": [0.16, 1.6, 13, 93], "900 K": [0.14, 1.3, 12, 90]}, "c": {"300 K": [0.17, 1.6, 10, 84], "600 K": [0.13, 1.3, 10, 81], "900 K": [0.11, 1.1, 9.4, 78]}}, "undoped_seebeck_coefficient_microvolt_per_K": {"900 K": -395}, "undoped_seebeck_coefficient_with_scattering_by_density_of_states_microvolt_per_K": {"900 K": -667}, "undoped_seebeck_coefficient_by_axis_microvolt_per_K": {"a": {"900 K": -441}, "c": {"900 K": -291}}, "undoped_conductivity_over_relaxation_time_1e18_per_ohm_m_s": {"900 K": 0.00033}, "undoped_conductivity_over_relaxation_time_by_axis_1e18_per_ohm_m_s": {"a": {"900 K": 0.00035}, "c": {"900 K": 0.00031}}, "undoped_carriers_of_each_sign_per_cm3": {"900 K": 1800000000000000.0}, "fermi_level_above_the_conduction_band_bottom_eV": {"300 K": [-0.04, 0.04, 0.19, 0.43], "600 K": [-0.14, -0.02, 0.15, 0.41], "900 K": [-0.29, -0.1, 0.1, 0.39]}, "conductivity_mass_in_electron_masses": {"300 K": [0.16, 0.17, 0.21, 0.31], "600 K": [0.19, 0.19, 0.23, 0.32], "900 K": [0.22, 0.23, 0.25, 0.33]}, "seebeck_mass_in_electron_masses": {"300 K": [0.32, 0.33, 0.52, 1.5], "600 K": [0.42, 0.44, 0.65, 1.4], "900 K": [0.62, 0.65, 0.82, 1.4]}, "highest_power_factor_over_relaxation_time_1e10_W_per_m_K2_s": {"300 K": 17, "600 K": 59, "900 K": 110}, "doping_at_that_power_factor_per_cm3": {"300 K": 9e+20, "600 K": 1e+21, "900 K": 1e+21}, "seebeck_coefficient_at_that_power_factor_microvolt_per_K": {"300 K": -45, "600 K": -82, "900 K": -114}, "with_a_coefficient_of_at_least_100_microvolt_per_K": {"highest_power_factor_over_relaxation_time_1e10_W_per_m_K2_s": {"300 K": 5.0, "600 K": 55}, "doping_at_that_power_factor_per_cm3": {"300 K": 3e+19, "600 K": 6e+20}, "seebeck_coefficient_at_that_power_factor_microvolt_per_K": {"300 K": -111, "600 K": -101}}, "gap_of_these_bands_eV": 1.6}, "ground_state": {"method": "r²SCAN", "program": "dft", "energy_above_hull_meV_per_atom": 1, "magnetic_order": "none"}, "notes_on_the_results": {"notes": ["The bands are r²SCAN's, corrected by a fit to HSE06's own levels at 37 k-points. Near the edges the fit misses a point that is left out of it by about 4 meV, on average.", "The bands have a gap of 1.60 eV, against a gap of 1.20 eV in r²SCAN with spin–orbit coupling.", "Within 0.3 eV of their bottom, the conduction bands have minima at the zone-boundary point k = (0.5, 0.5, 0) (2 valleys), at Γ (one valley), at Γ (one valley, 0.24 eV higher) and at a point near k = (0.14, 0, 1) (4 valleys, 0.25 eV higher). Here k is in the reciprocal axes of the conventional cell. Valleys with a barrier of under 15 meV between them count as one.", "The undoped values hang on the gap, and the coefficient above all on the assumption that electrons and holes have the same relaxation time. At 900 K they hold only for a perfect crystal, since a real one's defects can outnumber so few carriers. At 900 K the coefficient can be tens of μV/K off, since the sums count no state over 18 kT from the Fermi level. At 300 and 600 K the gap is too wide for the sums to give them.", "The highest power factor is sought among the dopings of 10¹⁷ to 10²¹ per cm³ that give the coefficient the carriers' own sign, and leave the Fermi level within 0.5 eV of the gap. At 600 and 900 K it is still rising at one of those limits. At 300 and 600 K its coefficient is under 100 μV/K in size, so the carriers' own conduction of heat would leave a poor thermoelectric."], "on_the_method": {"known_error": "In our only tests with gaps over 1 eV in r²SCAN, on three oxides and TiCoSb, whose gaps reach 2.2 eV, it fell short of all 14 measured coefficients, typically by a third."}}, "run_times": {"this_property": ["r²SCAN+SOC single point with band energies, 4 runs (8 atoms, 75 k-points): from 13 s (bands at 30 k-points) to 36 s (bands at 114 k-points) on 16 vCPUs (AMD EPYC), summing to 1.7 min.", "r²SCAN+SOC single point with band energies, 3 runs (8 atoms, 75 k-points): from 21 s (bands at 3 k-points) to 26 s (bands at 6 k-points) on 4 vCPUs (AMD EPYC), summing to 72 s.", "Gaussian-process model of a hybrid's correction to the bands, 3 runs: 1 s each on 4 vCPUs (AMD EPYC), summing to 3 s.", "HSE06+SOC single point with band energies, 2 runs (8 atoms, 3×3×3 k-mesh, light settings): 2.4 min (bands at 13 k-points) and 3.0 min (bands at 18 k-points) on 16 vCPUs (AMD EPYC).", "BoltzTraP2, band interpolation and Boltzmann transport (8 atoms, 16 bands, 283 irreducible k-points): 11 s on 4 vCPUs (AMD EPYC).", "BoltzTraP2, band interpolation and search for valleys (8 atoms, 16 bands, 283 irreducible k-points): 10 s on 4 vCPUs (AMD EPYC).", "Together these used 2.0 vCPU-hours."]}}